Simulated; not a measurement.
{"formula": "C11H9CuIN3O", "space_group": "P-1", "property": "Seebeck coefficient against doping and temperature", "of": {"carriers": "holes"}, "method": {"name": "Boltzmann equation at a constant relaxation time, on HSE06's bands with spin–orbit coupling, as our own script fitted them to its levels and r²SCAN's", "program": "The DFT code and BoltzTraP2 26.3.1", "known_error": "In our only tests with gaps over 1 eV in r²SCAN, on three oxides and TiCoSb, whose gaps reach 2.2 eV, it fell short of all 14 measured coefficients, typically by a third. Our checks add no k-points between the lines that a note describes, so a value can occasionally be off by several times what they show, above all where many bands cross near an edge, as in a supercell."}, "notes": ["Each mass is that of one parabolic band with as many holes and the same conductivity or Seebeck coefficient.", "The values without an axis are for grains of all orientations side by side. In so low a symmetry the axes are the conductivity's principal ones, which are found anew at each doping and temperature.", "While one sign of carrier conducts, the coefficient depends on how the relaxation time changes with energy, and not on its length. The second set of values has scattering in proportion to the density of states, which in doped crystals missed measurements by more, nearly always falling short, and sometimes had the wrong sign.", "Doping only moves the Fermi level in the static crystal's bands, which is crude at 10²¹ per cm³. Phonon drag and polarons are left out, and whether the crystal can be so doped or so heated isn't calculated.", "The remaining notes are on the crystal's structure and ground state.", "r²SCAN binds monovalent Cu in halides too weakly against divalent Cu and the metal, by 0.3 to 0.5 eV for each Cu atom in our tests against measurement. So it makes the real CuCl, CuBr and CuI unstable, and halides with less Cu too stable.", "r²SCAN+rVV10 puts Cu's and Ag's filled d levels too high, so such a compound's gap is typically 0.6 to 1.1 eV too narrow, and can close."], "caution": "Some of these results are doubtful; see the notes after them.", "structure": {"cell": {"a": 8.567, "b": 8.754, "c": 9.231, "alpha": 69.69, "beta": 69.55, "gamma": 85.41}, "sites": [["Cu", "2i", 0.0652, 0.1041, 0.3617], ["C", "2i", 0.0077, 0.7411, 0.1603], ["C", "2i", 0.1254, 0.8056, 0.8685], ["C", "2i", 0.1474, 0.7538, 0.0205], ["C", "2i", 0.1445, 0.2136, 0.8588], ["C", "2i", 0.1548, 0.1609, 0.0148], ["C", "2i", 0.2213, 0.426, 0.2092], ["C", "2i", 0.3134, 0.713, 0.0358], ["C", "2i", 0.3301, 0.5588, 0.1597], ["C", "2i", 0.3469, 0.2637, 0.3883], ["C", "2i", 0.4536, 0.5382, 0.2307], ["C", "2i", 0.4614, 0.3892, 0.3463], ["O", "2i", 0.4257, 0.9479, 0.837], ["N", "2i", 0.0226, 0.1538, 0.1496], ["N", "2i", 0.2289, 0.2813, 0.3202], ["N", "2i", 0.4483, 0.8032, 0.9495], ["H", "2i", 0.0199, 0.7005, 0.2807], ["H", "2i", 0.1239, 0.4351, 0.1572], ["H", "2i", 0.2289, 0.8139, 0.7569], ["H", "2i", 0.2545, 0.2165, 0.7541], ["H", "2i", 0.2718, 0.1241, 0.0344], ["H", "2i", 0.3495, 0.1445, 0.4774], ["H", "2i", 0.4452, 0.6312, 0.5952], ["H", "2i", 0.4614, 0.0019, 0.2232], ["H", "2i", 0.4603, 0.3607, 0.8043], ["I", "2i", 0.2116, 0.8289, 0.4322]], "relaxed_in": "r²SCAN+rVV10", "starting_structure": "a measured one from the Crystallography Open Database"}, "values": {"net_doping_per_cm3": [1e+18, 1e+19, 1e+20, 1e+21], "seebeck_coefficient_microvolt_per_K": {"300 K": [715, 517, 317, 102], "600 K": [744, 546, 346, 140], "900 K": [806, 608, 410, 221]}, "seebeck_coefficient_with_scattering_by_density_of_states_microvolt_per_K": {"300 K": [711, 513, 313, 97], "600 K": [776, 578, 380, 189], "900 K": [931, 732, 536, 362]}, "seebeck_coefficient_by_axis_microvolt_per_K": {"best conducting": {"300 K": [715, 516, 316, 101], "600 K": [737, 539, 339, 130], "900 K": [775, 577, 379, 184]}, "second": {"300 K": [713, 515, 315, 101], "600 K": [741, 542, 343, 136], "900 K": [813, 615, 418, 247]}, "third": {"300 K": [724, 525, 325, 113], "600 K": [784, 585, 387, 194], "900 K": [892, 693, 495, 284]}}, "conductivity_over_relaxation_time_1e18_per_ohm_m_s": {"300 K": [0.00031, 0.0031, 0.03, 0.23], "600 K": [0.00014, 0.0014, 0.014, 0.11], "900 K": [0.0001, 0.001, 0.0099, 0.087]}, "conductivity_over_relaxation_time_by_axis_1e18_per_ohm_m_s": {"best conducting": {"300 K": [0.00054, 0.0054, 0.053, 0.4], "600 K": [0.00024, 0.0024, 0.024, 0.19], "900 K": [0.00016, 0.0016, 0.016, 0.13]}, "second": {"300 K": [0.00028, 0.0028, 0.027, 0.2], "600 K": [0.00012, 0.0012, 0.012, 0.097], "900 K": [8.8e-05, 0.00088, 0.0087, 0.077]}, "third": {"300 K": [0.0001, 0.001, 0.0098, 0.077], "600 K": [5.1e-05, 0.00051, 0.005, 0.043], "900 K": [5.2e-05, 0.00052, 0.0052, 0.049]}}, "fermi_level_below_the_valence_band_top_eV": {"300 K": [-0.2, -0.14, -0.08, -0.01], "600 K": [-0.42, -0.3, -0.18, -0.05], "900 K": [-0.65, -0.47, -0.29, -0.1]}, "conductivity_mass_in_electron_masses": {"300 K": [92, 92, 94, 120], "600 K": [200, 200, 210, 260], "900 K": [280, 280, 280, 320]}, "seebeck_mass_in_electron_masses": {"300 K": [5.6, 5.6, 5.4, 3.7], "600 K": [3.5, 3.5, 3.4, 2.8], "900 K": [3.8, 3.8, 3.8, 3.8]}, "highest_power_factor_over_relaxation_time_1e10_W_per_m_K2_s": {"300 K": 0.41, "600 K": 0.26, "900 K": 0.43}, "doping_at_that_power_factor_per_cm3": {"300 K": 3e+20, "600 K": 5e+20, "900 K": 1e+21}, "seebeck_coefficient_at_that_power_factor_microvolt_per_K": {"300 K": 207, "600 K": 207, "900 K": 221}, "gap_of_these_bands_eV": 2.62}, "ground_state": {"method": "r²SCAN+rVV10", "program": "dft", "energy_above_hull_meV_per_atom": 297, "magnetic_order": "none"}, "notes_on_the_results": {"notes": ["The holes are so heavy that they may hop rather than move in bands, which the calculation assumes.", "The bands are r²SCAN's, corrected by a fit to HSE06's own levels at 48 k-points. Near the edges the fit misses a point that is left out of it by about 9 meV, on average.", "The bands have a gap of 2.62 eV.", "Within 0.3 eV of their top, the valence bands have maxima at the zone-boundary point k = (0.5, 0, 0) (one valley) and at the zone-boundary point k = (0, 0.5, 0.5) (one valley, 0.06 eV lower). Here k is in the reciprocal axes of the conventional cell. Valleys with a barrier of under 15 meV between them count as one. Where two bands cross, the interpolation can make the crossing look like a valley.", "The sums count the calculated bands' states within 1.2 eV of the band edges, with BoltzTraP2's limit on the Fermi function's argument (fd._FD_XMAX) set to 60. For the second set, our script finds the mean squared velocity at each energy in bins of 0.005 meV, on up to eight randomly shifted k-meshes.", "BoltzTraP2 interpolated the bands from 299 k-points that symmetry leaves distinct, and misses further points near the edges by about 1 meV. The crystal's lattice planes lie up to 8.2 Å apart, so each k-point near a band edge was put on a line of 16 across the zone, at right angles to those planes. As a check, the sums were repeated with lines of half as many, and with a Fourier series that is smoother from one line to the next, each time with other random shifts. That changes the given tables of Seebeck coefficients and conductivities by 2% or less, with a coefficient's size taken as at least 86 μV/K and at most 500.", "The highest power factor is sought among the dopings of 10¹⁷ to 10²¹ per cm³ that give the coefficient the carriers' own sign, and leave the Fermi level within 0.5 eV of the gap. At 900 K it is still rising at one of those limits."]}, "run_times": {"this_property": ["r²SCAN single point, 2 runs (52 atoms): 11 s (18 k-points) and 26 s (80 k-points) on 16 vCPUs (AMD EPYC).", "r²SCAN single point with band energies, 3 runs (52 atoms, 18 k-points): from 17 s (bands at 30 k-points) to 37 s (bands at 98 k-points) on 16 vCPUs (AMD EPYC), summing to 75 s.", "r²SCAN+SOC single point with band energies, 4 runs (52 atoms, 18 k-points): from 30 s (bands at 6 k-points) to 1.7 min (bands at 40 k-points) on 16 vCPUs (Intel Xeon), summing to 4.1 min.", "Gaussian-process model of a hybrid's correction to the bands, 4 runs: 1 s each on 4 vCPUs (AMD EPYC), summing to 4 s.", "HSE06+SOC single point with band energies, 7 runs (52 atoms, 8 k-points, bands at 6 k-points, light settings): 2.6 to 4.5 min each on 32 vCPUs (Intel Xeon), summing to 23 min.", "r²SCAN+SOC single point with band energies, 4 runs (52 atoms, 18 k-points): from 2.5 min to 3.6 min (both of those: bands at 61 k-points) on 16 vCPUs (Intel Xeon), summing to 12 min.", "BoltzTraP2, band interpolation and Boltzmann transport, 3 runs (52 atoms, 14 bands): from 18 s (151 irreducible k-points) to 27 s (299 irreducible k-points) on 4 vCPUs (AMD EPYC), summing to 68 s.", "BoltzTraP2, band interpolation and search for valleys (52 atoms, 14 bands, 63 irreducible k-points): 4 s on 4 vCPUs (AMD EPYC).", "Together these used 17 vCPU-hours."]}}